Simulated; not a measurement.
{"formula": "Sc4In2O9", "space_group": "P-3c1", "property": "point defect", "of": {"defect": "Sn on In's site"}, "method": {"name": "r²SCAN supercell at one k-point, searched from several starting structures in PBEsol, corrected for its size, and set against HSE06's band edges", "program": "VASP 6.6.1, with our DFT code for the band edges and the permittivity, and pydefect 0.10.1 for the correction"}, "notes": ["Charges from +1 to −1 were calculated, in a supercell of 120 atoms whose images lie 10.8 Å apart. There, at one mean-value k-point, away from Γ, VASP relaxed eleven defect structures with PBEsol, and then, with r²SCAN, the best at each charge that the defect held. A relaxation stops, often at its first step in the second functional, once it is predicted to gain under 4 meV more in the first or 8 meV in the second, and that gain is counted. One that runs out of steps may have up to 50 meV left. The size correction (after Kumagai and Oba) uses a static permittivity of 15.8 to 17.3 by axis.", "The remaining notes are on the crystal's structure and ground state.", "The gap in r²SCAN is typically 20 to 30% too narrow, by our tests."], "caution": "Some of these results are doubtful; see the notes after them.", "values": {"host_band_gap_eV": 5.43, "stable_charges": null, "transition_levels": [{"charges": "+1/0", "above_valence_band_eV": null, "below_conduction_band_eV": null}, {"charges": "0/-1", "above_valence_band_eV": null, "below_conduction_band_eV": null}], "formation_energy_with_fermi_level_at_valence_band_top_eV": {"+1": -3.22, "0": null, "-1": 5.4}, "formation_energy_with_fermi_level_in_mid_gap_eV": -0.51, "growth_for_these_energies": {"favours_the_defect": "most", "chemical_potentials_from_elements_at_0_K_eV": {"Sn": 0.0, "In": -0.42}, "in_equilibrium_with": ["the phases into which the crystal would decompose, in its place", "elemental Sn", "solid In₂O₃ from the Materials Project", "solid SnO₂ from the Materials Project"]}, "unpaired_electrons": {"+1": 0, "0": 1, "-1": 0}}, "structure": {"cell": {"a": 5.382, "c": 14.412}, "sites": [["Sc", "4d", "1/3", "2/3", 0.022], ["Sc", "4d", "1/3", "2/3", 0.3116], ["In", "4c", 0, 0, 0.1426], ["O", "6f", 0.3069, 0, 0.25], ["O", "12g", 0.0339, 0.3764, 0.9177]], "relaxed_in": "r²SCAN", "starting_structure": "a calculated one from the Alexandria database"}, "ground_state": {"method": "r²SCAN", "program": "our DFT code", "energy_above_hull_meV_per_atom": 45, "magnetic_order": "none"}, "notes_on_the_results": {"notes": ["Aligned by the mean electrostatic potential, HSE06's valence-band top lies 0.68 eV below r²SCAN's, and its conduction-band bottom 0.30 eV above r²SCAN's, whose gap is 4.44 eV with the supercell's settings. Unless it is said below, a deep level stays put while those edges move, so its depth changes by that edge's shift.", "At a charge of +1, it has 6 O at 2.06 to 2.15 Å, where In had 6 O at 2.13 to 2.26 Å. At a charge of −1, it has 6 O at 2.31 to 2.50 Å, where In had 6 O at 2.13 to 2.26 Å. At a charge of 0 the defect has the localised electron. 38% of its orbital is on one Sn, with 31% in all on three O nearby. The Sn's 6 bonds to O, of 2.06 to 2.15 Å, lengthen by 0.14 Å.", "These energies put the crystal 45 meV per atom above its competing phases of other formulas, so it is taken as level with them, which narrows the chemical potentials' range or fixes them.", "The following capture's numbers are only for information, and aren't settled, since the energy of one of its two charges isn't. At a charge of 0 the defect can capture a hole from the valence-band top, which frees 4.29 eV. The atoms then move, by 2.2 amu^½ Å in mass-weighted distance, and give 1.46 eV to phonons, so the emission peaks at 2.83 eV. Of that relaxation, 0.28 eV is the correction for the cell's size, mostly for the ions' polarisation beyond it. The motion and its forces are only those within the cell. By the forces that set off that motion, the phonons' mean energy is 61 meV, and so the Huang–Rhys factor is 24. That makes the band 0.70 eV wide at half its height in the cold, and 0.77 eV at 300 K. The two states' parabolas cross 1.4 eV up, which is the classical barrier to capture without light. Any error in HSE06's gap passes into these energies.", "At a charge of 0 the electron is loosely trapped. In our tests such ones came out up to 1.1 eV deeper than in HSE06, so that charge's energy and levels aren't settled.", "These numbers aren't settled, and are only for information. The charges that came out stable are +1, 0 and −1. With the Fermi level at the valence-band top, the formation energy came out at 1.07 eV at a charge of 0. A localised carrier's energy is from an orbital of the distorted cell without it, and moves with its band edge from r²SCAN to HSE06. Counted from the valence-band top, the runs put the level (+1/0) at 4.29 eV and the level (0/−1) at 4.33 eV.", "O₂ is taken as no richer than at 1000 K and 1 bar, and all else is at 0 K. With the Fermi level less than 3.22 eV above the valence-band top, or less than 0.02 eV below the conduction-band bottom, its energy is below zero, so it would form until it had pushed the Fermi level back.", "Only the nearest neighbours are listed, so longer bonds may be left out. HSE06 often makes so wide a gap too narrow, by a few tenths of an eV or, in the widest, by over 2 eV, so levels may lie further from one edge or both than is given, and one just inside the true gap may be missed. The edges' error also passes into the formation energies of charged states, and of those with a shallow or localised carrier."], "on_the_method": {"known_error": "Twenty donors' levels were 0.15 eV from measured ones on average, but the seven deeper than 0.1 eV were 0.4 off and the worst 1.4; formation energies were 0.5 eV off for Schottky and Frenkel pairs, nearly all in halides, and a like calculation of neutral oxygen vacancies was 0.8 eV off."}}, "run_times": {"this_property": ["Our DFT code, r²SCAN single point (30 atoms, 36 k-points): 14 s on 4 vCPUs (Intel Xeon).", "Our DFT code, HSE06 single point (30 atoms, 36 k-points): 87 s on 16 vCPUs (AMD EPYC).", "Our DFT code, r²SCAN single point with band energies (30 atoms, 72 k-points, bands at 4 k-points): 19 s on 4 vCPUs (AMD EPYC).", "Our DFT code, r²SCAN DFPT Γ-point phonons, permittivity and Born charges with their ground state (30 atoms, 36 k-points, further k-points of its own for the field's response): 64 s on 16 vCPUs (AMD EPYC).", "pydefect, finite-size charge corrections, 16 runs: 2 to 3 s each on 4 vCPUs, summing to 40 s.", "Its runs, timed or not, include those on the perfect crystal, and any on an element, but not those behind its hull of competing phases."]}}